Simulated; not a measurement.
{"formula": "SrTi4N6", "space_group": "Cmcm", "property": "band gap", "method": {"name": "HSE06, without phonons or spin–orbit coupling, but for the values that name the coupling", "program": "dft", "known_error": "In our tests on 150 semiconductors to which it gave 1 to 4 eV, HSE06 missed the measured gap by 0.3 eV on average, and was up to about 1 eV too narrow in ionic ones."}, "notes": ["HSE06's band edges were sought on its k-mesh, at points where the ground state's bands lie at or near their edges, and where its own levels pointed to a narrower gap. So a place that symmetry doesn't fix is usually taken from those bands, and is only rough.", "Coordinates of k are in the reciprocal axes of the conventional cell."], "values": {"band_gap_eV": 1.16, "gap_type": "indirect", "valence_top_at": "near k = (0.2, 0, 0)", "conduction_bottom_at": "zone-boundary point k = (0, 1, 0)", "least_direct_gap_eV": 1.39, "least_direct_gap_at": "zone-boundary point k = (0, 1, 0)", "band_gap_with_spin_orbit_eV": 1.16}, "structure": {"cell": {"a": 3.023, "b": 10.049, "c": 15.934}, "sites": [["Sr", "4c", 0, 0.1508, 0.25], ["Ti", "8f", 0, 0.104, 0.6354], ["Ti", "8f", 0, 0.3705, 0.5479], ["N", "4a", 0, 0, 0], ["N", "4c", 0, 0.8481, 0.25], ["N", "8f", 0, 0.262, 0.0815], ["N", "8f", 0, 0.4746, 0.6462]], "relaxed_in": "r²SCAN", "starting_structure": "a calculated one from the Alexandria database"}, "ground_state": {"method": "r²SCAN", "program": "dft", "energy_above_hull_meV_per_atom": 59, "band_gap_eV": 0.66, "magnetic_order": "none"}, "notes_on_the_results": {"notes": ["Spin–orbit coupling doesn't change the gap in r²SCAN on this structure, and so is taken not to change HSE06's."]}, "run_times": {"this_property": ["HSE06 single point with band energies (22 atoms, 96 k-points, bands at 3 k-points): 43 s on 16 vCPUs (AMD EPYC).", "r²SCAN+SOC single point with band energies (22 atoms, 96 k-points, with a search for the band edges over many further k-points): 42 s on 16 vCPUs (AMD EPYC).", "Together these used 23 vCPU-minutes.", "Of these, the runs added for a study of the band edges with spin–orbit coupling (methods run: r²SCAN+SOC) used 11 vCPU-minutes.", "A calculation may also rest on runs that weren't added for it."]}}